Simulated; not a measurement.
{"formula": "SrSi7N10", "space_group": "Pc", "property": "orbital make-up of the electronic states", "method": {"name": "r²SCAN, with Löwdin's projections of the states", "program": "our DFT code", "known_error": "In our tests on 61 crystals, our DFT code and VASP agreed within 0.05 eV on a centre and 1 point on a share nine times in ten, but another choice of orbitals often changes a share by 10 to 60% of itself, and typically moves a centre by 0.1 eV, or by 0.3 for an early metal's d and 0.7 for a metal's p."}, "notes": ["Our DFT code projects the states on free atoms' orbitals, made orthogonal by Löwdin's method, and our own script averages over energy, so counts and shares are approximate.", "A shell's centre is the mean energy of the middle 80% of its filled states, over all its element's atoms, and its marks are the means around their 10% and 90% points. Its count includes its share of the bonds, so a formally empty shell has one too.", "What a shell has below the lowest energy that is counted, as in the 2s bands of N, O and F, is left out, so its count can be short.", "Energies are from the valence-band top, and states are counted down to −12 eV. A shell may have gaps between its marks, so its centre is a mean and needn't be a level. Weight in a distant band can pull a mark far out, and the centre too.", "The shares of the highest filled and the lowest empty state are means over any states that are degenerate with them. Those within 0.3 eV can differ, since a flatter band nearby can outweigh that state.", "The empty d shell of Sr is projected on for the shares, and not for the counts.", "The d shell of Sr is wide enough to take in part of the neighbours' states, so its weight in the filled states can be too high.", "The remaining notes are on the crystal's structure and ground state.", "The gap in r²SCAN is typically 20 to 30% too narrow, by our tests."], "caution": "Some of these results are doubtful; see the notes after them.", "structure": {"cell": {"a": 6.835, "b": 6.729, "c": 9.61, "beta": 106.12}, "sites": [["Sr", "2a", 0.0051, 0.0504, 0.0054], ["Si", "2a", 0.1015, 0.3761, 0.3556], ["Si", "2a", 0.2853, 0.3655, 0.6721], ["Si", "2a", 0.4121, 0.0258, 0.3372], ["Si", "2a", 0.467, 0.3708, 0.9773], ["Si", "2a", 0.5972, 0.0267, 0.649], ["Si", "2a", 0.6548, 0.3805, 0.2811], ["Si", "2a", 0.8419, 0.395, 0.5913], ["N", "2a", 0.0634, 0.3821, 0.532], ["N", "2a", 0.2037, 0.156, 0.3334], ["N", "2a", 0.2472, 0.416, 0.8404], ["N", "2a", 0.3826, 0.1317, 0.6879], ["N", "2a", 0.4524, 0.4618, 0.1412], ["N", "2a", 0.5044, 0.1175, 0.9931], ["N", "2a", 0.632, 0.1297, 0.3006], ["N", "2a", 0.6644, 0.4986, 0.4406], ["N", "2a", 0.7952, 0.1659, 0.6437], ["N", "2a", 0.8719, 0.422, 0.2263]], "relaxed_in": "r²SCAN", "starting_structure": "a calculated one from the Materials Project"}, "values": {"filled_shells": {"Si 3p": {"electrons_per_atom": 1.1, "centre_eV": -4.99, "lower_mark_eV": -7.7, "upper_mark_eV": -2.3}, "N 2p": {"electrons_per_atom": 4.6, "centre_eV": -3.52, "lower_mark_eV": -7.6, "upper_mark_eV": -0.7}}, "shares_within_0.3_eV_of_the_valence_band_top_percent": {"N 2p": 92, "Si 3p": 3, "Sr 4d": 2, "the rest": 4}, "shares_within_0.3_eV_of_the_conduction_band_bottom_percent": {"Si 3p": 7, "Sr 4d": 5, "N 2p": 4, "the rest": 84}, "shares_of_the_highest_filled_state_percent": {"N 2p": 93, "Si 3p": 2, "Sr 4d": 1, "the rest": 4}, "shares_of_the_lowest_empty_state_percent": {"Si 3p": 4, "Sr 4d": 2, "N 2p": 1, "the rest": 93}}, "ground_state": {"method": "r²SCAN", "program": "our DFT code", "energy_above_hull_meV_per_atom": 16, "magnetic_order": "none"}, "notes_on_the_results": {"notes": ["The rest of the states lies in shells that aren't named, such as most elements' outer s, or in no orbital, as between the atoms. At the conduction-band bottom it is so large that the named shells are a poor description. Most metals' empty p shells aren't projected on, so their neighbours' counts and shares take in part of that weight."]}, "run_times": {"this_property": ["Our DFT code, r²SCAN single point with density of states, 2 runs (36 atoms, 48 k-points, 486-point k-mesh for the density of states): 1.7 to 2.2 min each on 16 vCPUs (AMD EPYC).", "Of these, the runs added for the analysis of the shells used 35 vCPU-minutes.", "Of these, the runs added for the analysis of the band edges used 27 vCPU-minutes."]}}